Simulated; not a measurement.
{"formula": "LaY4Sc", "space_group": "C2/m", "property": "Bader charges", "method": {"name": "r²SCAN, with Bader's analysis of the density", "program": "our DFT code", "known_error": "In our tests on over 100 crystals, our DFT code's and VASP's mean charges of an element differed by 0.01 e in the median, and by about 0.3 e at most, in perchlorates, where our DFT code's match a calculation with all the electrons."}, "notes": ["Sites are numbered by element in the order of the structure's list, and are given only where an element's atoms differ by 0.05 e or more.", "A Bader charge is not an oxidation state: in a salt it's usually smaller, and in an alloy it also counts how the atoms share the space.", "Our own script averages the atoms' charges, and gives any maximum of the density on a bond between two like atoms of a non-metal or metalloid to those atoms.", "Electrons between the atoms, as in an electride, count as an atom's unless the density has a maximum there.", "The remaining notes are on the crystal's structure and ground state.", "r²SCAN can give a metal moments that are too large, or that the real one lacks, and can choose the wrong order."], "structure": {"cell": {"a": 11.331, "b": 5.13, "c": 7.154, "beta": 108.86}, "sites": [["La", "2a", 0, 0, 0], ["Y", "4i", 0.3346, 0, 0.6644], ["Y", "4i", 0.3365, 0, 0.1707], ["Sc", "2c", 0, 0, 0.5]], "relaxed_in": "r²SCAN", "starting_structure": "a calculated one from the Alexandria database"}, "values": {"mean_charges_e": {"La": -0.34, "Y": 0.22, "Sc": -0.37}, "charges_of_unlike_sites_e": {"Y1": 0.26, "Y2": 0.18}, "mean_basin_volumes_Å3": {"La": 38.9, "Y": 30.9, "Sc": 32.7}, "electrons_outside_the_atoms_per_formula_unit": 0.17}, "ground_state": {"method": "r²SCAN", "program": "our DFT code", "energy_above_hull_meV_per_atom": 80, "magnetic_order": "antiferromagnetic"}, "notes_on_the_results": {"notes": ["The density has maxima away from the nuclei, whose 0.17 electrons per formula unit belong to no atom."]}, "run_times": {"this_property": ["Our DFT code, r²SCAN single point with Bader charges (12 atoms, 240 k-points, spin-polarised): 83 s on 16 vCPUs (AMD EPYC)."]}}